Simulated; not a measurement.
{"formula": "La3InTe6", "space_group": "Cmc2_1", "property": "spin–orbit splittings at the band edges", "method": {"name": "r²SCAN with spin–orbit coupling", "program": "dft", "known_error": "In our tests on 11 semiconductors with no atom heavier than tellurium, r²SCAN's split-off energies were typically 5% under the measured ones (in Carrier and Wei, arXiv:cond-mat/0403409), while its gaps are usually too narrow, and its spin splittings have had only one test against measurement (Sakano et al., arXiv:1205.3005)."}, "notes": ["The bands, and so the gap, were made self-consistent with spin–orbit coupling, with no atom moved.", "Coordinates of k are in the reciprocal axes of the conventional cell.", "The remaining notes are on the crystal's structure and ground state.", "Without spin–orbit coupling, a narrow gap in r²SCAN+rVV10 of a compound of Sb, Te, Hg or Tl can be too wide as well as too narrow.", "With spin–orbit coupling a gap in r²SCAN+rVV10 is usually too narrow, so it needn't be nearer the real one than the gap without."], "caution": "Some of these results are doubtful; see the notes after them.", "values": {"r²SCAN_gap_without_the_coupling_eV": 1.22, "r²SCAN_gap_with_the_coupling_eV": 1.07, "valence_top_at": "Γ", "conduction_bottom_at": "near k = (0, 0.04, 0.35)", "valence_spin_splitting_meV": 0, "valence_spin_splitting_coefficient_α_eV_Å": "under 0.05", "conduction_spin_splitting_meV": 3}, "structure": {"cell": {"a": 12.537, "b": 15.445, "c": 7.562}, "sites": [["La", "4a", 0, 0.0958, 0], ["La", "8b", 0.1821, 0.4036, 0.1065], ["In", "4a", 0, 0.2958, 0.6412], ["Te", "4a", 0, 0.2768, 0.2763], ["Te", "4a", 0, 0.4641, 0.7958], ["Te", "8b", 0.1628, 0.0369, 0.3014], ["Te", "8b", 0.1744, 0.2316, 0.8321]], "relaxed_in": "r²SCAN+rVV10", "starting_structure": "a calculated one from the Alexandria database"}, "ground_state": {"method": "r²SCAN+rVV10", "program": "dft", "energy_above_hull_meV_per_atom": 40, "magnetic_order": "none"}, "notes_on_the_results": {"notes": ["Without the coupling, the valence edge at Γ has three levels within 345 meV. With it, the second pair of levels there lies 232 meV lower than the first, and the third 484 meV lower. The closest fit to one threefold level has a split-off energy of 285 meV. That doesn't count as a value, since levels so far apart may be unrelated, and fit by chance.", "Without the coupling, the conduction edge isn't a threefold level that lies clear of the other bands, so it gets no split-off energy.", "Spins at the valence edge: the band's two branches lie within 1 meV of each other. Near Γ they have no splitting that is linear in k, or one with a coefficient under 0.05 eV Å. The fit gives about 0.036, which is too small to be resolved here.", "Spins at the conduction edge: the band's two branches lie 3.1 meV apart. The edge lies 0.122 Å⁻¹ from the zone-boundary point k = (0, 0, 0.5), where time reversal makes them meet, and 140 meV lower than the band there. That is more than the splitting, so the edge has been moved by something else, and no linear coefficient describes it.", "The remaining notes are on the crystal's structure and ground state.", "The ground state's band edges weren't searched for again with spin–orbit coupling, so its gap with that may be too wide."]}, "run_times": {"this_property": ["r²SCAN single point, 2 runs (20 atoms): 27 s (3×3×3 k-mesh) and 45 s (54 k-points) on 4 vCPUs (AMD EPYC).", "r²SCAN single point with band energies, 2 runs (20 atoms, 3×3×3 k-mesh): 33 s (bands at 24 k-points) and 44 s (bands at 47 k-points) on 16 vCPUs.", "r²SCAN+SOC single point with band energies (20 atoms, 3×3×3 k-mesh, with a search for the band edges over many further k-points): 4.1 min on 16 vCPUs (AMD EPYC).", "Together these used 91 vCPU-minutes."]}}